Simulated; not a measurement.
{"formula": "C14H11FN2O3", "space_group": "Cc", "property": "orbital make-up of the electronic states", "method": {"name": "r²SCAN+rVV10, with Löwdin's projections of the states", "program": "our DFT code", "known_error": "In our tests on 61 crystals, our DFT code and VASP agreed within 0.05 eV on a centre and 1 point on a share nine times in ten, but another choice of orbitals often changes a share by 10 to 60% of itself, and typically moves a centre by 0.1 eV, or by 0.3 for an early metal's d and 0.7 for a metal's p."}, "notes": ["Our DFT code projects the states on free atoms' orbitals, made orthogonal by Löwdin's method, and our own script averages over energy, so counts and shares are approximate.", "A shell's centre is the mean energy of the middle 80% of its filled states, over all its element's atoms, and its marks are the means around their 10% and 90% points. Its count includes its share of the bonds, so a formally empty shell has one too.", "What a shell has below the lowest energy that is counted, as in the 2s bands of N, O and F, is left out, so its count can be short.", "Energies are from the valence-band top, and states are counted down to −12 eV. A shell may have gaps between its marks, so its centre is a mean and needn't be a level. Weight in a distant band can pull a mark far out, and the centre too.", "The shares of the highest filled and the lowest empty state are means over any states that are degenerate with them. Those within 0.3 eV can differ, since a flatter band nearby can outweigh that state.", "The rest of the states lies in shells that aren't named, such as most elements' outer s, or in no orbital, as between the atoms."], "caution": "The crystal's structure or ground state is in some doubt; see the notes after the results.", "structure": {"cell": {"a": 10.335, "b": 13.464, "c": 8.184, "beta": 90.11}, "sites": [["C", "4a", 0, 0.0002, 0], ["C", "4a", 0.015, 0.1955, 0.888], ["C", "4a", 0.0187, 0.2963, 0.8396], ["C", "4a", 0.0648, 0.1664, 0.0369], ["C", "4a", 0.0694, 0.3674, 0.9438], ["C", "4a", 0.1185, 0.2389, 0.1433], ["C", "4a", 0.1194, 0.3396, 0.0959], ["C", "4a", 0.1706, 0.4134, 0.2056], ["C", "4a", 0.2736, 0.1268, 0.6505], ["C", "4a", 0.291, 0.2277, 0.6766], ["C", "4a", 0.3109, 0.0587, 0.7707], ["C", "4a", 0.3452, 0.2592, 0.8221], ["C", "4a", 0.3663, 0.0916, 0.9147], ["C", "4a", 0.3844, 0.1933, 0.9447], ["H", "4a", 0.0035, 0.0685, 0.5697], ["H", "4a", 0.0475, -0.0114, 0.8823], ["H", "4a", 0.0718, 0.4447, 0.9068], ["H", "4a", 0.1692, 0.4909, 0.1615], ["H", "4a", 0.1955, 0.2718, 0.341], ["H", "4a", 0.2309, 0.1016, 0.537], ["H", "4a", 0.2626, 0.2834, 0.5881], ["H", "4a", 0.2959, 0.0201, 0.2514], ["H", "4a", 0.3953, 0.0399, 1.009], ["H", "4a", 0.3996, 0.4773, 0.4804], ["H", "4a", 0.4724, 0.3579, 0.3055], ["O", "4a", 0.067, 0.0731, 0.095], ["O", "4a", 0.1652, 0.2097, 0.2865], ["O", "4a", 0.2137, 0.3941, 0.3433], ["N", "4a", 0.4333, 0.2333, 0.0907], ["N", "4a", 0.4749, 0.1683, 0.1891], ["F", "4a", 0.3598, 0.3573, 0.8447]], "relaxed_in": "r²SCAN+rVV10", "starting_structure": "a measured one from the Crystallography Open Database"}, "values": {"filled_shells": {"C 2p": {"electrons_per_atom": 2.6, "centre_eV": -5.31, "lower_mark_eV": -9.4, "upper_mark_eV": -1.2}, "H 1s": {"electrons_per_atom": 0.6, "centre_eV": -5.95, "lower_mark_eV": -9.8, "upper_mark_eV": -3.0}, "O 2p": {"electrons_per_atom": 4.4, "centre_eV": -4.9, "lower_mark_eV": -8.6, "upper_mark_eV": -1.4}, "N 2p": {"electrons_per_atom": 3.2, "centre_eV": -4.26, "lower_mark_eV": -8.4, "upper_mark_eV": -0.3}, "F 2p": {"electrons_per_atom": 5.2, "centre_eV": -6.31, "lower_mark_eV": -9.6, "upper_mark_eV": -3.5}}, "shares_within_0.3_eV_of_the_valence_band_top_percent": {"C 2p": 55, "N 2p": 20, "O 2p": 17, "H 1s": 1, "F 2p": 1, "the rest": 5}, "shares_within_0.3_eV_of_the_conduction_band_bottom_percent": {"C 2p": 49, "N 2p": 42, "O 2p": 6, "F 2p": 1, "the rest": 3}, "shares_of_the_highest_filled_state_percent": {"C 2p": 68, "O 2p": 18, "N 2p": 9, "F 2p": 2, "H 1s": 1, "the rest": 1}, "shares_of_the_lowest_empty_state_percent": {"C 2p": 47, "N 2p": 46, "O 2p": 4, "F 2p": 1, "the rest": 2}}, "ground_state": {"method": "r²SCAN+rVV10", "program": "our DFT code", "energy_above_hull_meV_per_atom": 335, "magnetic_order": "none"}, "notes_on_the_results": {"notes": ["The remaining notes are on the crystal's structure and ground state.", "Its volume ends 8% smaller than in the measured structure from which it began. The calculation leaves out thermal and zero-point expansion.", "In our tests on crystals of molecules, so narrow a gap in r²SCAN+rVV10 was typically 25 to 40% narrower than HSE06's, which may itself be too narrow."]}, "run_times": {"this_property": ["Our DFT code, r²SCAN+rVV10 single point with density of states (62 atoms, 3×3×3 k-mesh, 7×7×7 k-mesh for the density of states): 3.4 min on 16 vCPUs (Intel Xeon)."]}}